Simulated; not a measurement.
{"formula": "KNF6", "space_group": "R-3m", "property": "Bader charges", "method": {"name": "r²SCAN, with Bader's analysis of the density", "program": "our DFT code", "known_error": "In our tests on over 100 crystals, our DFT code's and VASP's mean charges of an element differed by 0.01 e in the median, and by about 0.3 e at most, in perchlorates, where our DFT code's match a calculation with all the electrons."}, "notes": ["A Bader charge is not an oxidation state: in a salt it's usually smaller, and in an alloy it also counts how the atoms share the space.", "Our own script averages the atoms' charges, and gives any maximum of the density on a bond between two like atoms of a non-metal or metalloid to those atoms.", "The remaining notes are on the crystal's structure and ground state.", "The gap of a halide in r²SCAN is typically 25 to 35% too narrow, by our tests."], "structure": {"cell": {"a": 5.112, "c": 13.491}, "sites": [["K", "3a", 0, 0, 0], ["N", "3b", 0, 0, 0.5], ["F", "18h", 0.1442, 0.8558, 0.4333]], "relaxed_in": "r²SCAN", "starting_structure": "a calculated one, made by putting other elements into a structure from the Materials Project or the Crystallography Open Database and relaxing it with the learned potential PET-OMat"}, "values": {"mean_charges_e": {"K": 0.93, "N": 1.11, "F": -0.34}, "mean_basin_volumes_Å3": {"K": 19.6, "N": 3.7, "F": 13.1}}, "ground_state": {"method": "r²SCAN", "program": "our DFT code", "energy_above_hull_meV_per_atom": 251, "magnetic_order": "none"}, "run_times": {"this_property": ["Our DFT code, r²SCAN single point with Bader charges (8 atoms, 432 k-points): 7 s on 4 vCPUs (Intel Xeon)."]}}